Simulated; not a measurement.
{"formula": "TlAlSe2", "space_group": "I4/mcm", "property": "dielectric response", "method": {"name": "r²SCAN perturbation theory for the field, and r²SCAN+rVV10 finite displacements for the vibrations, at 0 K", "program": "dft", "known_error": "In our tests against measurements, in r²SCAN, electronic permittivities of main-group and closed-shell compounds were typically 4% too high (65 crystals), and static ones from 20 to 40 were 16% off (20, mostly measured at room temperature)."}, "notes": ["In our tests on crystals that have gaps under 1.5 eV and no Pb or Bi, the electronic permittivity was up to 40% off.", "The indices and the reflectance, at normal incidence, hold well below the gap and above the vibrations, and the polarisability is by Clausius and Mossotti's relation. A single permittivity is a mean over directions, and the single index and the reflectance follow from the mean electronic permittivity. The principal indices are listed lowest first, and the birefringence is their spread.", "Tensors have x along a and y in the plane of a and b, and a Born tensor is that of the atom at its site's listed position, with a row for each direction of the field.", "The listed frequencies are harmonic, at Γ and transverse, with each degenerate set given once. Stability away from Γ wasn't calculated.", "The values leave out spin–orbit coupling.", "The remaining notes are on the crystal's structure and ground state.", "The measured crystal that matches it was made under high pressure, and may be only metastable at normal pressure.", "Without spin–orbit coupling, a narrow gap in r²SCAN+rVV10 of a compound of Sb, Te, Hg or Tl can be too wide as well as too narrow.", "With spin–orbit coupling a gap in r²SCAN+rVV10 is usually too narrow, so it needn't be nearer the real one than the gap without."], "caution": "Some of these results are doubtful; see the notes after them.", "values": {"static_permittivity": 28.4, "electronic_permittivity": 7.62, "ionic_permittivity": 20.8, "refractive_index": 2.76, "principal_refractive_indices": [2.724, 2.724, 2.829], "birefringence": 0.105, "reflectance_below_the_gap": 0.219, "electronic_polarisability_Å3_per_formula_unit": 17.0, "static_permittivity_tensor": [[18.1, 0, 0], [0, 18.1, 0], [0, 0, 48.9]], "electronic_permittivity_tensor": [[7.42, 0, 0], [0, 7.42, 0], [0, 0, 8.01]], "born_charges_e": [{"site": "Tl", "mean": 2.36, "tensor": [[2.54, 0, 0], [0, 2.54, 0], [0, 0, 2.0]]}, {"site": "Al", "mean": 2.4, "tensor": [[1.88, 0, 0], [0, 1.88, 0], [0, 0, 3.44]]}, {"site": "Se", "mean": -2.38, "tensor": [[-2.21, -0.09, 0], [-0.09, -2.21, 0], [0, 0, -2.72]]}], "infrared_active_frequencies_cm-1": [23, 57, 119, 325, 352], "permittivity_that_each_adds": [12.7, 6.12, 0.51, 0.91, 0.52], "other_optical_frequencies_cm-1": [11, 64, 100, 106, 111, 170, 175, 208, 288, 407], "highest_polar_longitudinal_frequency_cm-1": 378}, "structure": {"cell": {"a": 8.073, "c": 6.348}, "sites": [["Tl", "4a", 0, 0, 0.25], ["Al", "4b", 0, 0.5, 0.25], ["Se", "8h", 0.1593, 0.6593, 0]], "relaxed_in": "r²SCAN+rVV10", "starting_structure": "a calculated one from the Materials Project"}, "ground_state": {"method": "r²SCAN+rVV10", "program": "dft", "energy_above_hull_meV_per_atom": 0, "magnetic_order": "none"}, "notes_on_the_results": {"notes": ["The least direct gap is only 0.84 eV in r²SCAN+rVV10, whose gaps are usually too narrow, so the electronic permittivity and the figures that grow with it may be too large. In our tests r²SCAN's ε∞ was 7% above measurement in GaAs, but 29% in Cu₂O, whose band edge has d states.", "Of the 20.8 that the ions add to the mean permittivity, 12.7 comes from the vibration at 23 cm⁻¹ (kinetic energy 48% Tl and 45% Se) and 6.12 from that at 57 cm⁻¹ (46% Tl and 46% Se). The polar vibrations' mean frequency, weighted by what each adds and taken over inverse squares, is 28 cm⁻¹.", "The lowest optical vibration's kinetic energy is 100% Tl, and the highest one's 89% Al and 11% Se.", "The lowest frequency is too near zero to tell whether the crystal would distort, since for such a vibration a real one under 20 cm⁻¹ can't be told from an imaginary one.", "The structure's symmetry forbids piezoelectricity."]}, "run_times": {"this_property": ["r²SCAN+rVV10 finite-difference Γ-point phonons with their ground state, 2 runs (8 atoms): 39 s (5×5×5 k-mesh) and 90 s (8×8×8 k-mesh) on 16 vCPUs (AMD EPYC).", "r²SCAN DFPT permittivity and Born charges with their ground state (8 atoms, 5×5×5 k-mesh, 8×8×8 k-mesh for the density and further k-points of its own for the field's response): 75 s on 16 vCPUs (AMD EPYC).", "Together these used 54 vCPU-minutes."]}}